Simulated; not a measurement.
{"formula": "PdAsTe4", "space_group": "P2/m", "property": "orbital make-up of the electronic states", "method": {"name": "r²SCAN+rVV10, with Löwdin's projections of the states", "program": "our DFT code", "known_error": "In our tests on 61 crystals, our DFT code and VASP agreed within 0.05 eV on a centre and 1 point on a share nine times in ten, but another choice of orbitals often changes a share by 10 to 60% of itself, and typically moves a centre by 0.1 eV, or by 0.3 for an early metal's d and 0.7 for a metal's p."}, "notes": ["Our DFT code projects the states on free atoms' orbitals, made orthogonal by Löwdin's method, and our own script averages over energy, so counts and shares are approximate.", "A shell's centre is the mean energy of the middle 80% of its filled states, over all its element's atoms, and its marks are the means around their 10% and 90% points. Its count includes its share of the bonds, so a formally empty shell has one too.", "Energies are from the Fermi level, and states are counted down to −12 eV, or −17 for As 4s, As 4p, Te 5s and Te 5p. A shell may have gaps between its marks, so its centre is a mean and needn't be a level. Weight in a distant band can pull a mark far out, and the centre too.", "Densities of states are of both spins, and are converged to about 5%, except beside narrow peaks and in dips. Those at the Fermi level are averaged over about 0.1 eV, so beside a steep edge they take in its tail.", "The rest of the states lies in shells that aren't named, such as most elements' outer s, or in no orbital, as between the atoms. Most metals' empty p shells aren't projected on, so their neighbours' counts and shares take in part of that weight.", "These states are calculated without spin–orbit coupling, which would split Te 5p."], "structure": {"cell": {"a": 6.511, "b": 3.948, "c": 6.708, "beta": 110.75}, "sites": [["Pd", "1a", 0, 0, 0], ["As", "1f", 0, 0.5, 0.5], ["Te", "2m", 0.2715, 0, 0.7729], ["Te", "2n", 0.2526, 0.5, 0.2379]], "relaxed_in": "r²SCAN+rVV10", "starting_structure": "a calculated one from the Alexandria database"}, "values": {"filled_shells": {"Pd 4d": {"electrons_per_atom": 9.1, "centre_eV": -3.85, "lower_mark_eV": -5.2, "upper_mark_eV": -2.3}, "As 4s": {"electrons_per_atom": 1.8, "centre_eV": -10.95, "lower_mark_eV": -13.8, "upper_mark_eV": -4.1}, "As 4p": {"electrons_per_atom": 3.1, "centre_eV": -4.35, "lower_mark_eV": -10.2, "upper_mark_eV": -1.5}, "Te 5s": {"electrons_per_atom": 1.9, "centre_eV": -11.2, "lower_mark_eV": -12.9, "upper_mark_eV": -6.5}, "Te 5p": {"electrons_per_atom": 4.1, "centre_eV": -2.86, "lower_mark_eV": -5.8, "upper_mark_eV": -0.5}}, "states_at_the_fermi_level_per_eV_per_atom": 0.53, "mean_states_per_eV_per_atom_in_ranges_from_the_fermi_level": {"−1.5 to 0 eV": 0.63, "−0.3 to 0 eV": 0.68, "0 to 0.3 eV": 0.41, "0 to 1.5 eV": 0.5}, "shares_at_the_fermi_level_percent": {"Te 5p": 80, "Pd 4d": 8, "As 4s": 5, "As 4p": 3, "Te 5s": 2, "the rest": 3}, "states_at_the_fermi_level_per_eV_per_atom_of_its_element": {"Pd 4d": 0.24, "As 4s": 0.14, "As 4p": 0.093, "Te 5s": 0.016, "Te 5p": 0.63}}, "ground_state": {"method": "r²SCAN+rVV10", "program": "our DFT code", "energy_above_hull_meV_per_atom": 80, "magnetic_order": "none"}, "notes_on_the_results": {"notes": ["Within 1.5 eV of the Fermi level the density of states, per eV and atom and averaged over about 0.1 eV, is highest (0.79) at +1.40 eV. Within 1.5 eV of the Fermi level it is lowest (0.39) at +0.85 eV."]}, "run_times": {"this_property": ["Our DFT code, r²SCAN+rVV10 single point with density of states (6 atoms, 324 k-points, 2,057-point k-mesh for the density of states): 26 s on 16 vCPUs (AMD EPYC)."]}}